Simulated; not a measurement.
{"formula": "TbPtGa", "space_group": "Pnma", "property": "Bader charges", "method": {"name": "r²SCAN, with Bader's analysis of the density", "program": "our DFT code", "known_error": "In our tests on ten compounds of lanthanides with 4f in the core, our DFT code's charge on the lanthanide was 0.03 to 0.08 e higher than VASP's, and no other element's differed by more."}, "notes": ["A Bader charge is not an oxidation state: in a salt it's usually smaller, and in an alloy it also counts how the atoms share the space.", "Our own script averages the atoms' charges, and gives any maximum of the density on a bond between two like atoms of a non-metal or metalloid to those atoms.", "Electrons between the atoms, as in an electride, count as an atom's unless the density has a maximum there.", "The values leave out spin–orbit coupling.", "The remaining notes are on the crystal's structure and ground state.", "Tb is calculated as trivalent, with its 4f electrons held in the core, so their moment and levels are left out. Its PAW file is pslibrary's, regenerated with an added f projector that was set by agreement with VASP.", "The ground state's values with spin–orbit coupling are our DFT code's without it, plus the changes that VASP finds in r²SCAN, since our DFT code can't add it with our PAW files that hold 4f electrons in the core."], "caution": "The crystal's structure or ground state is in some doubt; see the notes after the results.", "structure": {"cell": {"a": 6.937, "b": 4.421, "c": 7.621}, "sites": [["Tb", "4c", 0.0147, 0.25, 0.1996], ["Pt", "4c", 0.2797, 0.25, 0.9043], ["Ga", "4c", 0.1742, 0.25, 0.5771]], "relaxed_in": "r²SCAN", "starting_structure": "a measured one from the Crystallography Open Database"}, "values": {"mean_charges_e": {"Tb": 1.63, "Pt": -1.73, "Ga": 0.1}, "mean_basin_volumes_Å3": {"Tb": 16.4, "Pt": 26.2, "Ga": 15.8}}, "ground_state": {"method": "r²SCAN", "program": "our DFT code", "energy_above_hull_meV_per_atom": 0, "magnetic_order_without_4f_moments": "none"}, "notes_on_the_results": {"notes": ["The remaining notes are on the crystal's structure and ground state.", "Learned potentials relaxed some other structures of this formula and put them higher, and DFT didn't calculate them, so one may still be lower."]}, "run_times": {"this_property": ["Our DFT code, r²SCAN single point with Bader charges (12 atoms, 400 k-points): 17 s on 16 vCPUs (AMD EPYC)."]}}